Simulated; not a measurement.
{"formula": "MgHf2Zr3", "space_group": "P4/mmm", "property": "electric field gradients and quadrupole couplings", "method": {"name": "r²SCAN", "program": "dft", "known_error": "In our tests on 74 crystals, 83 quadrupole couplings of various elements lay typically 10% from the measured ones, and within 25% four times in five, though small ones can be far off."}, "notes": ["The gradients are for atoms at rest. Vzz is the tensor's principal value of largest size. A coupling is the size of eQVzz/h, for the isotope's tabulated quadrupole moment Q (Stone, IAEA, INDC(NDS)-0833, 2021). A site's number counts its element's sites in the structure's order.", "Spin–orbit coupling is left out, which can move the gradients at and beside Hf. In our tests it moved some heavy elements' by next to nothing, and Bi's in Bi₂Se₃ by over half."], "caution": "Some of these results are doubtful; see the notes after them.", "values": {"sites": {"Mg": {"Vzz_1e21_V_per_m2": -1.2, "asymmetry": 0.0, "Vzz_axis": "along c", "isotope": "25Mg", "quadrupole_coupling_size_MHz": 5.79, "highest_NQR_line_MHz": 1.74}, "Hf": {"Vzz_1e21_V_per_m2": null}, "Zr1": {"Vzz_1e21_V_per_m2": -2.63, "asymmetry": 0.0, "isotope": "91Zr", "quadrupole_coupling_size_MHz": 11.2, "highest_NQR_line_MHz": 3.35}, "Zr2": {"Vzz_1e21_V_per_m2": 0.16, "asymmetry": 0.0, "isotope": "91Zr", "quadrupole_coupling_size_MHz": 0.698, "highest_NQR_line_MHz": 0.209}}}, "structure": {"cell": {"a": 3.153, "c": 13.884}, "sites": [["Mg", "1a", 0, 0, 0], ["Hf", "2g", 0, 0, 0.3337], ["Zr", "1d", 0.5, 0.5, 0.5], ["Zr", "2h", 0.5, 0.5, 0.1761]], "relaxed_in": "r²SCAN", "starting_structure": "a calculated one from the Alexandria database"}, "ground_state": {"method": "r²SCAN", "program": "dft", "energy_above_hull_meV_per_atom": 51, "magnetic_order": "none"}, "notes_on_the_results": {"notes": ["In 10²¹ V/m², Vzz comes out as +0.22 (asymmetry 0.00) at Hf. That isn't given as a value, since it changes much with the k-points.", "At Zr1 and Zr2, a coarser mesh of k-points may change the gradient by up to a quarter, or by 0.04 × 10²¹ V/m² where it is small."]}, "run_times": {"this_property": ["r²SCAN single point with electric field gradients (6 atoms, 2,704 k-points): 14 s on 16 vCPUs (AMD EPYC).", "r²SCAN single point with electric field gradients (6 atoms, 1,350 k-points): 32 s on 4 vCPUs (AMD EPYC).", "Together these used 5.9 vCPU-minutes."]}}